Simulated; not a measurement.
{"formula": "MoTeSe", "space_group": "R3m", "property": "effective masses", "method": {"name": "r²SCAN+rVV10 without spin–orbit coupling or phonons, as the bare bands' conductivity masses, averaged over each edge's carriers at 300 K", "program": "The DFT code and BoltzTraP2 26.3.1", "known_error": "In our tests against HSE06 with spin–orbit coupling, r²SCAN's mean masses were 8% off for the electrons of 12 semiconductors and 13% off for the holes of nine, which were mostly too light."}, "notes": ["A carrier's mass is the harmonic mean over directions.", "The distance to the next band is the least at one k-point, among the states within 0.1 eV of the edge.", "Spin–orbit coupling on its heavy atoms can change the masses markedly.", "Coordinates of k are in the reciprocal axes of the conventional cell.", "The remaining notes are on the crystal's structure and ground state.", "Without spin–orbit coupling, a narrow gap in r²SCAN+rVV10 of a compound of Sb, Te, Hg or Tl can be too wide as well as too narrow."], "values": {"electron_mass_mₑ": 0.62, "electron_masses_by_direction_mₑ": {"in the ab plane": 0.66, "along c": 0.55}, "electron_density_of_states_mass_mₑ": 2.0, "effective_density_of_conduction_states_at_300_K_per_cm3": 7.3e+19, "conduction_bottom_at": "near k = (0.2, 0.2, 0)", "distance_to_the_next_conduction_band_eV": 0.73, "hole_mass_mₑ": 1.1, "hole_masses_by_direction_mₑ": {"in the ab plane": 0.98, "along c": 1.6}, "hole_density_of_states_mass_mₑ": 1.1, "effective_density_of_valence_states_at_300_K_per_cm3": 3e+19, "valence_top_at": "zone-boundary point k = (0, 0, 1.5)", "distance_to_the_next_valence_band_eV": 1.24}, "structure": {"cell": {"a": 3.426, "c": 20.419}, "sites": [["Mo", "3a", 0, 0, 0], ["Te", "3a", 0, 0, 0.2426], ["Se", "3a", 0, 0, 0.4117]], "relaxed_in": "r²SCAN+rVV10", "starting_structure": "a calculated one from the Open Quantum Materials Database"}, "ground_state": {"method": "r²SCAN+rVV10", "program": "dft", "energy_above_hull_meV_per_atom": 27, "magnetic_order": "none"}, "run_times": {"this_property": ["r²SCAN+rVV10 single point with band energies, 5 runs (3 atoms, 432 k-points): from 9 s (bands at 88 k-points) to 13 s (bands at 258 k-points) on 4 vCPUs (AMD EPYC), summing to 56 s.", "BoltzTraP2, band interpolation and Boltzmann transport (3 atoms, 2 bands, 598 irreducible k-points): 14 s on 4 vCPUs (AMD EPYC).", "Together these used 4.7 vCPU-minutes."]}}